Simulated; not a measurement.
{"formula": "CaZrV2O8", "space_group": "I-4m2", "property": "point defect", "of": {"defect": "Nb on Zr's site"}, "method": {"name": "HSE06 supercell at one k-point, with the atoms held where r²SCAN left them after a search in PBEsol, and corrected for its size", "program": "VASP 6.6.1, with our DFT code for the band gap and the permittivities, and pydefect 0.10.1 for the correction"}, "notes": ["Charges from +1 to −1 were calculated, in a supercell of 72 atoms whose images lie 9.9 Å apart. There, at one mean-value k-point, away from Γ, VASP relaxed ten defect structures with PBEsol, and then, with r²SCAN, the best at each charge that the defect held. A relaxation stops, often at its first step in the second functional, once it is predicted to gain under 4 meV more in the first or 8 meV in the second, and that gain is counted. One that runs out of steps may have up to 50 meV left. The size correction (after Kumagai and Oba) uses a static permittivity of 13 to 21 by axis.", "Where Nb has a partly filled d or f shell, its levels are less sure, since its structures and spins come from semilocal functionals, and a hybrid too can misplace such a shell.", "Only the nearest neighbours are listed, so longer bonds may be left out.", "In such a compound of V, HSE06's gap may be too wide as well as too narrow, and the levels' depths err with it.", "The remaining notes are on the crystal's structure and ground state.", "In our tests on thirteen oxides of pentavalent V, the gap in r²SCAN was from 13% narrower than the measured one to 30% wider, and more often wider."], "values": {"host_band_gap_eV": 3.98, "stable_charges": [1, 0], "transition_levels": [{"charges": "+1/0", "above_valence_band_eV": 3.11, "below_conduction_band_eV": 0.87}]}, "structure": {"cell": {"a": 7.011, "c": 6.143}, "sites": [["Ca", "2a", 0, 0, 0], ["Zr", "2c", 0, 0.5, 0.25], ["V", "2b", 0, 0, 0.5], ["V", "2d", 0, 0.5, 0.75], ["O", "8i", 0.1964, 0, 0.6649], ["O", "8i", 0.3219, 0, 0.0612]], "relaxed_in": "r²SCAN", "starting_structure": "a calculated one from the Materials Project"}, "ground_state": {"method": "r²SCAN", "program": "our DFT code", "energy_above_hull_meV_per_atom": 0, "magnetic_order": "none"}, "notes_on_the_results": {"notes": ["VASP then ran HSE06 on three of the defect's structures and on the perfect cell, with the atoms held. Those are the states that were stable in r²SCAN or might become so, with any other spin that lay lowest in PBEsol but that neither of the two could hold, and the hybrid hasn't tested any other charge. The valence-band top is the perfect cell's highest level, moved by r²SCAN's step from its k-point to the true top, and the gap of 4.0 eV is HSE06's by our DFT code.", "As the Fermi level rises through the gap, the defect's charge goes from +1 to 0. (+1/0) lies 3.11 eV above the valence-band top and 0.87 eV below the conduction-band bottom. No negative state was found to be stable in the gap (though the crossing (0/−1) lies only 0.36 eV inside the conduction band).", "Counting from the valence-band top, the study from r²SCAN's energies, in the same gap, has (+1/0) at 3.14 eV; (0/−1) at 3.92 eV.", "At a charge of +1, it has 8 O at 2.08 to 2.21 Å, where Zr had 8 O at 2.19 to 2.28 Å. At a charge of 0, with one unpaired electron and 60% of the atoms' spin on one Nb, it has 8 O at 2.14 to 2.22 Å, where Zr had 8 O at 2.19 to 2.28 Å."], "on_the_method": {"known_error": "Twenty donors' levels were 0.13 eV from measured ones on average, but the eight deeper than 0.1 eV were 0.3 off and the worst 1.2."}}, "run_times": {"this_property": ["Our DFT code, r²SCAN single point (12 atoms, 4×4×4 k-mesh): 4 s on 4 vCPUs (AMD EPYC 9R45).", "Our DFT code, HSE06 single point with band energies (12 atoms, 4×4×4 k-mesh, bands at 1 k-point): 28 s on 16 vCPUs (AMD EPYC).", "Our DFT code, r²SCAN single point with band energies (12 atoms, 5×5×5 k-mesh, bands at 4 k-points): 8 s on 4 vCPUs (AMD EPYC).", "Our DFT code, r²SCAN DFPT Γ-point phonons, permittivity and Born charges with their ground state (12 atoms, 5×5×5 k-mesh, further k-points of its own for the field's response): 1.8 min on 4 vCPUs (Intel Xeon Platinum 8488C).", "pydefect, finite-size charge corrections, 12 runs: 2 to 3 s each on 4 vCPUs (AMD EPYC), summing to 27 s.", "Its runs, timed or not, include those on the perfect crystal, and the semilocal search for the defect's structures."]}}